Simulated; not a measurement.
{"material": "amorphous Ta₇₄Zr₂₁Si₅ oxide", "family": "optical oxide films and glasses", "design": {"base": "Ta", "second": "Si", "second_percent": 5, "third": "Zr", "third_percent": 21, "fourth": null, "fourth_percent": 0}, "nominal_atomic_percent": {"O": 70.33, "Si": 1.48, "Ta": 21.96, "Zr": 6.23}, "method": "The learned potential PET-MAD-S 1.6 cooled 6 melts of about 100 atoms (starting temperature 3900 to 4400 K) at 85 to 98 K/ps, with its pressure corrected to DFT's, to 45% of their starting temperature, and then to 300 K in a few ps. r²SCAN+rVV10 then relaxed each glass's atoms and volume at 0 K. Springs kept the hot anions from pairing. So fast a quench leaves more disorder than a real glass has, and the composition may really crystallise or unmix. VASP then calculated the cells in r²SCAN+rVV10 at one k-point, without spin. A cell counts as relaxed if no force is over 0.15 eV/Å. A learned potential proposes how the ions follow a strain or a field, and directions in which it slides are pinned. That can leave one cell's modulus a fifth too high. The moduli are Voigt's averages, an upper bound. Neighbours are counted within 1.32 times the cation's usual distance to its three nearest anions, and their means are over the cations. The mean bond length averages each kind of bond's median. The formation energy is from the elements' crystals and molecules, whose runs had their own cutoff and k-meshes, with no correction. The electrons' responses are plain r²SCAN's. The spectrum is of independent electrons on a finer mesh, with the empty bands raised by HSE06's shift. Tauc's line is fitted where α is 30,000 to 200,000 per cm, and no gap is given where it ends well below the cells' lowest transitions. The index is at 633 nm, from ε∞ in a finite field, with that spectrum's dispersion.", "check_against_measurements": {"summary": "Against measurements on dense films and bulk glasses of oxides and oxynitrides, this method's mean error, and its root-mean-square error in a change, were: density 1% low and 5% (45 cases); Young's modulus 18% low and 21% (29 cases); index 1% high and 3% (34 cases); dielectric constant κ 3% low and 37% (76 cases); Tauc gap 13% low and 23% (31 cases, and 1 with no value). Over amorphous materials of all sorts, they were 1% high and 2% for 50 bond lengths, and 1% high and 13% for 53 coordination numbers. No formation energy or thermal conductivity was compared.", "properties": {"density": {"bar": "met", "least_change_taken_as_resolved": "12%"}, "Young's modulus": {"bar": "missed, with an error in a change of 21% (23% among films), against a bar of 11% and 64% for predicting no change", "least_change_taken_as_resolved": "26%"}, "refractive index": {"bar": "missed, with an error in a change of 4.1% among films, against a bar of 3.5% and 19% for predicting no change", "least_change_taken_as_resolved": "7%"}, "dielectric constant κ": {"bar": "missed, with an error in a change of 37% (45% among films), against a bar of 15% and 90% for predicting no change", "least_change_taken_as_resolved": "57%"}, "Tauc gap": {"bar": "missed, with an error in a change of 23%, against a bar of 9% and 39% for predicting no change", "least_change_taken_as_resolved": "26%"}, "mean bond length": {"bar": "missed, with an error in a change of 2.7% among films, against a bar of 2% and 22% for predicting no change", "least_change_taken_as_resolved": "4%"}, "mean coordination number": {"bar": "missed, with an error in a change of 13% (15% among films), against a bar of 10% and 69% for predicting no change", "least_change_taken_as_resolved": "17%"}}}, "density_g_per_cm3": {"mean": 6.871, "standard_error": 0.07, "cells": 6}, "youngs_modulus_gpa": {"mean": 88.532, "standard_error": 6.343, "cells": 5}, "refractive_index": {"mean": 2.064, "standard_error": 0.012, "cells": 4}, "static_dielectric_constant": {"mean": 17.122, "standard_error": 0.656, "cells": 4}, "tauc_gap_ev": {"mean": 4.716, "standard_error": 0.058, "cells": 4}, "mean_coordination": {"mean": 5.691, "standard_error": 0.072, "cells": 6}, "mean_bond_length_angstrom": {"mean": 1.979, "standard_error": 0.006, "cells": 6}, "formation_energy_ev_per_atom": {"mean": -3.127, "standard_error": 0.005, "cells": 6}, "reuss_lower_bound_on_youngs_modulus_gpa": 81.87, "neighbours": {"O": {"Si": {"number": 0.085, "median_distance_angstrom": 1.625}, "Ta": {"number": 1.777, "median_distance_angstrom": 1.954}, "Zr": {"number": 0.538, "median_distance_angstrom": 2.118}}, "Si": {"O": {"number": 4.0, "median_distance_angstrom": 1.625}}, "Ta": {"O": {"number": 5.682, "median_distance_angstrom": 1.954}}, "Zr": {"O": {"number": 6.135, "median_distance_angstrom": 2.118}}}, "spectrum": {"note": "Near and below the gap it includes the defect states that so fast a quench leaves.", "photon_energy_ev": [3.7, 4.2, 4.7, 5.2, 5.7, 6.2, 6.7, 7.2, 7.7], "epsilon_2": [0.0, 0.0, 0.013, 0.516, 1.918, 3.999, 5.218, 5.403, 5.085]}, "notes_on_the_results": {"remarks": ["Cell 5 gave no elastic constants. They came out unstable, which this method's noise can cause.", "HSE06's highest filled and lowest empty levels at Γ, which may be a defect's, lie 4.75, 4.81, 4.74, 4.71 eV apart in the cells. It puts the six levels on each side of the gap 1.07 eV further apart, on average, than r²SCAN does.", "Tauc's line is fitted to the cells' mean r²SCAN spectrum of independent electrons, raised by that much, where α is 30,000 to 200,000 cm⁻¹. α first reaches 10,000 cm⁻¹ at 4.90 eV and 100,000 cm⁻¹ at 5.45 eV.", "The cells' own indices are 2.035, 2.085, 2.055, 2.082, and those cells' mean density is 6.809 g/cm³."]}, "run_times": ["melt and quench on the learned potential PET-MAD-S 1.6 (with VASP's single points, to correct its pressure), 6 runs (98 to 101 atoms): 5,810 to 7,485 s each on 4 vCPUs (AMD EPYC).", "r²SCAN+rVV10 relaxation in VASP, 6 runs (98 to 101 atoms): 368 to 6,227 s each on 16 vCPUs (AMD EPYC, Intel Xeon).", "r²SCAN response to a field in VASP, 4 runs (98 to 101 atoms): 1,475 to 5,356 s each on 16 vCPUs (AMD EPYC, Intel Xeon).", "r²SCAN+rVV10 force constants in VASP, 4 runs (98 to 101 atoms): 580 to 1,008 s each on 16 vCPUs (AMD EPYC, Intel Xeon).", "r²SCAN+rVV10 elastic constants in VASP, 5 runs (98 to 101 atoms): 762 to 1,281 s each on 16 vCPUs (Intel Xeon).", "HSE06 levels in VASP, 4 runs (98 to 101 atoms): 265 to 329 s each on 16 vCPUs (AMD EPYC, Intel Xeon).", "r²SCAN optical spectrum in VASP, 4 runs (98 to 101 atoms): 528 to 1,144 s each on 16 vCPUs (AMD EPYC, Intel Xeon).", "r²SCAN response to a field in VASP (again, by damped steps, as the Born charges had missed their sum rule) (98 atoms): 6,433 s on 16 vCPUs (AMD EPYC).", "r²SCAN+rVV10 elastic constants in VASP, with no result: 3,378 s on 16 vCPUs (AMD EPYC)."]}